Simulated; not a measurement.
{"material": "amorphous La₀.₆Ba₀.₄O₁.₃ on 4H-SiC", "family": "amorphous insulators on GaN and silicon carbide", "design": {"channel": "4H-SiC", "host": "La", "guest": "Ba", "share": 0.4, "nitrogen": 0}, "what": "one periodic stack of amorphous La₀.₆Ba₀.₄O₁.₃ and 4H-SiC(0001), with two interfaces", "formula": "Ba15La22C120H24O60Si120", "method": "Quenched from the melt with the learned potential PET-MAD, and partly relaxed in r²SCAN with the channel's inner planes held. The barriers use this stack's line-up, HSE06 edges for the channel, and dielectric-dependent PBE0 edges for the vibrating glass. The channel is two mirrored halves, whose backs are capped with hydrogen and face each other across a gap.", "check_against_measurements": {"summary": "Barriers for holes were compared with 18 photoemission values from three groups, mostly of simple oxides on GaN. A change of insulator within one group's values was 0.63 eV off, against 1.03 eV for predicting no change, but among the metal oxides alone it was hardly better than predicting no change. Barriers for electrons failed the same check (1.6 eV off, no better than no change), and oxynitrides, the interface's own dipole and the other properties are unchecked.", "properties": {"barrier for holes": {"bar": "missed, with an error in a change of 0.63 eV, where 0.5 was allowed and predicting no change gives 1.03", "least_change_taken_as_resolved": "0.65 eV"}}, "failed": {"barrier for electrons": "an error in a change of 1.63 eV, against a bar of 0.50 and 1.60 for predicting no change"}}, "caveats": ["The hybrid's gaps of these glasses can miss those of real films by about 2 eV either way. Silica's is 9.9 eV against a measured 8.9 (Afanas'ev and Stesmans, 2000), and MgO's barriers on GaN are 2.3 eV for holes and 0.1 for electrons, against a measured 1.2 and 2.8 (Supardan and colleagues, 2019)."], "caution": "Some of these results are doubtful; see the notes after them.", "quench_ps": 13.8, "barriers_ev": {"electrons": 0.155, "holes": 1.217}, "r2scan_gap_at_one_k_point_ev": 1.031, "largest_force_left_ev_angstrom": 0.077, "structure_from_learned_potential": {"lattice_angstrom": [[9.228, 5.328, 0.0], [-9.228, 5.328, 0.0], [0.0, 0.0, 48.715]], "sites_fractional": [["Si", 0.0032, 0.5004, 0.558], ["Si", 0.1699, 0.8378, 0.5635], ["Si", 0.0027, 0.9991, 0.5638], ["Si", 0.1608, 0.3287, 0.5638], ["Si", 0.3305, 0.6627, 0.5651], ["Si", 0.332, 0.1678, 0.5636], ["Si", 0.5066, 0.5053, 0.5655], ["Si", 0.6704, 0.8405, 0.5656], ["Si", 0.4975, 0.0035, 0.5639], ["Si", 0.6654, 0.3327, 0.553], ["Si", 0.8368, 0.6649, 0.5633], ["Si", 0.8325, 0.1813, 0.562], ["C", 0.1691, 0.6702, 0.5496], ["C", 0.3335, 0.003, 0.5496], ["C", 0.1665, 0.1662, 0.5498], ["C", 0.3341, 0.4978, 0.5516], ["C", 0.4993, 0.834, 0.5517], ["C", 0.5, 0.3365, 0.5499], ["C", 0.6709, 0.6717, 0.5512], ["C", 0.8359, 0.0083, 0.5515], ["C", 0.6627, 0.165, 0.5478], ["C", 0.8343, 0.4991, 0.5482], ["C", 0.0005, 0.8321, 0.5499], ["C", 0.002, 0.3357, 0.5479], ["Si", 0.1677, 0.6675, 0.5108], ["Si", 0.3327, 0.0, 0.5112], ["Si", 0.1663, 0.1661, 0.5113], ["Si", 0.3339, 0.5, 0.5121], ["Si", 0.4996, 0.8328, 0.5122], ["Si", 0.4985, 0.3338, 0.5103], ["Si", 0.6672, 0.6685, 0.5119], ["Si", 0.8339, 0.0012, 0.5119], ["Si", 0.6656, 0.1648, 0.5094], ["Si", 0.8342, 0.5008, 0.5093], ["Si", 0.0001, 0.8337, 0.5113], ["Si", 0.001, 0.3334, 0.5099], ["C", 0.1667, 0.5, 0.498], ["C", 0.3333, 0.8333, 0.498], ["C", 0.1667, 1.0, 0.498], ["C", 0.3333, 0.3333, 0.498], ["C", 0.5, 0.6667, 0.498], ["C", 0.5, 0.1667, 0.498], ["C", 0.6667, 0.5, 0.498], ["C", 0.8333, 0.8333, 0.498], ["C", 0.6667, 1.0, 0.498], ["C", 0.8333, 0.3333, 0.498], ["C", 0.0, 0.6667, 0.498], ["C", 0.0, 0.1667, 0.498], ["Si", 0.1667, 0.5, 0.4592], ["Si", 0.3333, 0.8333, 0.4592], ["Si", 0.1667, 1.0, 0.4592], ["Si", 0.3333, 0.3333, 0.4592], ["Si", 0.5, 0.6667, 0.4592], ["Si", 0.5, 0.1667, 0.4592], ["Si", 0.6667, 0.5, 0.4592], ["Si", 0.8333, 0.8333, 0.4592], ["Si", 0.6667, 1.0, 0.4592], ["Si", 0.8333, 0.3333, 0.4592], ["Si", 0.0, 0.6667, 0.4592], ["Si", 0.0, 0.1667, 0.4592], ["C", 0.1667, 0.6667, 0.4462], ["C", 0.3333, 0.0, 0.4462], ["C", 0.1667, 0.1667, 0.4462], ["C", 0.3333, 0.5, 0.4462], ["C", 0.5, 0.8333, 0.4462], ["C", 0.5, 0.3333, 0.4462], ["C", 0.6667, 0.6667, 0.4462], ["C", 0.8333, 0.0, 0.4462], ["C", 0.6667, 0.1667, 0.4462], ["C", 0.8333, 0.5, 0.4462], ["C", 0.0, 0.8333, 0.4462], ["C", 0.0, 0.3333, 0.4462], ["Si", 0.1667, 0.6667, 0.4075], ["Si", 0.3333, 0.0, 0.4075], ["Si", 0.1667, 0.1667, 0.4075], ["Si", 0.3333, 0.5, 0.4075], ["Si", 0.5, 0.8333, 0.4075], ["Si", 0.5, 0.3333, 0.4075], ["Si", 0.6667, 0.6667, 0.4075], ["Si", 0.8333, 0.0, 0.4075], ["Si", 0.6667, 0.1667, 0.4075], ["Si", 0.8333, 0.5, 0.4075], ["Si", 0.0, 0.8333, 0.4075], ["Si", 0.0, 0.3333, 0.4075], ["C", 1.0, 0.5, 0.3947], ["C", 0.1667, 0.8333, 0.3947], ["C", 0.0, 0.0, 0.3947], ["C", 0.1667, 0.3333, 0.3947], ["C", 0.3333, 0.6667, 0.3947], ["C", 0.3333, 0.1667, 0.3947], ["C", 0.5, 0.5, 0.3947], ["C", 0.6667, 0.8333, 0.3947], ["C", 0.5, 1.0, 0.3947], ["C", 0.6667, 0.3333, 0.3947], ["C", 0.8333, 0.6667, 0.3947], ["C", 0.8333, 0.1667, 0.3947], ["Si", 1.0, 0.5, 0.3558], ["Si", 0.1667, 0.8333, 0.3558], ["Si", 0.0, 0.0, 0.3558], ["Si", 0.1667, 0.3333, 0.3558], ["Si", 0.3333, 0.6667, 0.3558], ["Si", 0.3333, 0.1667, 0.3558], ["Si", 0.5, 0.5, 0.3558], ["Si", 0.6667, 0.8333, 0.3558], ["Si", 0.5, 1.0, 0.3558], ["Si", 0.6667, 0.3333, 0.3558], ["Si", 0.8333, 0.6667, 0.3558], ["Si", 0.8333, 0.1667, 0.3558], ["C", 0.1667, 0.6667, 0.3429], ["C", 0.3333, 0.0, 0.3429], ["C", 0.1667, 0.1667, 0.3429], ["C", 0.3333, 0.5, 0.3429], ["C", 0.5, 0.8333, 0.3429], ["C", 0.5, 0.3333, 0.3429], ["C", 0.6667, 0.6667, 0.3429], ["C", 0.8333, 0.0, 0.3429], ["C", 0.6667, 0.1667, 0.3429], ["C", 0.8333, 0.5, 0.3429], ["C", 0.0, 0.8333, 0.3429], ["C", 0.0, 0.3333, 0.3429], ["H", 0.1667, 0.6667, 0.3209], ["H", 0.3333, 0.0, 0.3209], ["H", 0.1667, 0.1667, 0.3209], ["H", 0.3333, 0.5, 0.3209], ["H", 0.5, 0.8333, 0.3209], ["H", 0.5, 0.3333, 0.3209], ["H", 0.6667, 0.6667, 0.3209], ["H", 0.8333, 0.0, 0.3209], ["H", 0.6667, 0.1667, 0.3209], ["H", 0.8333, 0.5, 0.3209], ["H", 0.0, 0.8333, 0.3209], ["H", 0.0, 0.3333, 0.3209], ["Si", 0.0051, 0.5001, 0.9987], ["Si", 0.1661, 0.8365, 0.9987], ["Si", 0.9932, 0.9955, 0.0013], ["Si", 0.1656, 0.3245, 0.9982], ["Si", 0.3357, 0.6715, 0.9974], ["Si", 0.3426, 0.168, 0.9995], ["Si", 0.503, 0.501, 0.9959], ["Si", 0.6665, 0.8398, 0.9986], ["Si", 0.5054, 0.002, 0.0005], ["Si", 0.6766, 0.3353, 0.9997], ["Si", 0.8347, 0.6674, 0.9991], ["Si", 0.8371, 0.1697, 0.0075], ["C", 0.1684, 0.6693, 0.0117], ["C", 0.3361, 0.9999, 0.0125], ["C", 0.1691, 0.1624, 0.0123], ["C", 0.3334, 0.4987, 0.01], ["C", 0.5005, 0.8337, 0.0129], ["C", 0.5069, 0.3372, 0.0116], ["C", 0.6667, 0.6695, 0.0109], ["C", 0.8317, 0.9995, 0.0149], ["C", 0.6685, 0.1686, 0.0148], ["C", 0.839, 0.5023, 0.0126], ["C", 0.9996, 0.8325, 0.0132], ["C", 0.0068, 0.3365, 0.0135], ["Si", 0.167, 0.6674, 0.0508], ["Si", 0.3333, 0.9995, 0.0514], ["Si", 0.1678, 0.1662, 0.0513], ["Si", 0.3338, 0.4999, 0.0501], ["Si", 0.4996, 0.8326, 0.0514], ["Si", 0.5013, 0.3348, 0.0509], ["Si", 0.6659, 0.6668, 0.0505], ["Si", 0.8325, 0.9991, 0.0529], ["Si", 0.6665, 0.167, 0.0529], ["Si", 0.8345, 0.5009, 0.0513], ["Si", 0.0001, 0.8328, 0.0516], ["Si", 0.0019, 0.3346, 0.0523], ["C", 0.1667, 0.5, 0.0645], ["C", 0.3333, 0.8333, 0.0645], ["C", 0.1667, 1.0, 0.0645], ["C", 0.3333, 0.3333, 0.0645], ["C", 0.5, 0.6667, 0.0645], ["C", 0.5, 0.1667, 0.0645], ["C", 0.6667, 0.5, 0.0645], ["C", 0.8333, 0.8333, 0.0645], ["C", 0.6667, 1.0, 0.0645], ["C", 0.8333, 0.3333, 0.0645], ["C", 0.0, 0.6667, 0.0645], ["C", 0.0, 0.1667, 0.0645], ["Si", 0.1667, 0.5, 0.1034], ["Si", 0.3333, 0.8333, 0.1034], ["Si", 0.1667, 1.0, 0.1034], ["Si", 0.3333, 0.3333, 0.1034], ["Si", 0.5, 0.6667, 0.1034], ["Si", 0.5, 0.1667, 0.1034], ["Si", 0.6667, 0.5, 0.1034], ["Si", 0.8333, 0.8333, 0.1034], ["Si", 0.6667, 1.0, 0.1034], ["Si", 0.8333, 0.3333, 0.1034], ["Si", 0.0, 0.6667, 0.1034], ["Si", 0.0, 0.1667, 0.1034], ["C", 0.1667, 0.6667, 0.1163], ["C", 0.3333, 0.0, 0.1163], ["C", 0.1667, 0.1667, 0.1163], ["C", 0.3333, 0.5, 0.1163], ["C", 0.5, 0.8333, 0.1163], ["C", 0.5, 0.3333, 0.1163], ["C", 0.6667, 0.6667, 0.1163], ["C", 0.8333, 0.0, 0.1163], ["C", 0.6667, 0.1667, 0.1163], ["C", 0.8333, 0.5, 0.1163], ["C", 0.0, 0.8333, 0.1163], ["C", 0.0, 0.3333, 0.1163], ["Si", 0.1667, 0.6667, 0.1551], ["Si", 0.3333, 0.0, 0.1551], ["Si", 0.1667, 0.1667, 0.1551], ["Si", 0.3333, 0.5, 0.1551], ["Si", 0.5, 0.8333, 0.1551], ["Si", 0.5, 0.3333, 0.1551], ["Si", 0.6667, 0.6667, 0.1551], ["Si", 0.8333, 0.0, 0.1551], ["Si", 0.6667, 0.1667, 0.1551], ["Si", 0.8333, 0.5, 0.1551], ["Si", 0.0, 0.8333, 0.1551], ["Si", 0.0, 0.3333, 0.1551], ["C", 1.0, 0.5, 0.1679], ["C", 0.1667, 0.8333, 0.1679], ["C", 0.0, 0.0, 0.1679], ["C", 0.1667, 0.3333, 0.1679], ["C", 0.3333, 0.6667, 0.1679], ["C", 0.3333, 0.1667, 0.1679], ["C", 0.5, 0.5, 0.1679], ["C", 0.6667, 0.8333, 0.1679], ["C", 0.5, 1.0, 0.1679], ["C", 0.6667, 0.3333, 0.1679], ["C", 0.8333, 0.6667, 0.1679], ["C", 0.8333, 0.1667, 0.1679], ["Si", 1.0, 0.5, 0.2067], ["Si", 0.1667, 0.8333, 0.2067], ["Si", 0.0, 0.0, 0.2067], ["Si", 0.1667, 0.3333, 0.2067], ["Si", 0.3333, 0.6667, 0.2067], ["Si", 0.3333, 0.1667, 0.2067], ["Si", 0.5, 0.5, 0.2067], ["Si", 0.6667, 0.8333, 0.2067], ["Si", 0.5, 1.0, 0.2067], ["Si", 0.6667, 0.3333, 0.2067], ["Si", 0.8333, 0.6667, 0.2067], ["Si", 0.8333, 0.1667, 0.2067], ["C", 0.1667, 0.6667, 0.2197], ["C", 0.3333, 0.0, 0.2197], ["C", 0.1667, 0.1667, 0.2197], ["C", 0.3333, 0.5, 0.2197], ["C", 0.5, 0.8333, 0.2197], ["C", 0.5, 0.3333, 0.2197], ["C", 0.6667, 0.6667, 0.2197], ["C", 0.8333, 0.0, 0.2197], ["C", 0.6667, 0.1667, 0.2197], ["C", 0.8333, 0.5, 0.2197], ["C", 0.0, 0.8333, 0.2197], ["C", 0.0, 0.3333, 0.2197], ["H", 0.1667, 0.6667, 0.2417], ["H", 0.3333, 0.0, 0.2417], ["H", 0.1667, 0.1667, 0.2417], ["H", 0.3333, 0.5, 0.2417], ["H", 0.5, 0.8333, 0.2417], ["H", 0.5, 0.3333, 0.2417], ["H", 0.6667, 0.6667, 0.2417], ["H", 0.8333, 0.0, 0.2417], ["H", 0.6667, 0.1667, 0.2417], ["H", 0.8333, 0.5, 0.2417], ["H", 0.0, 0.8333, 0.2417], ["H", 0.0, 0.3333, 0.2417], ["Ba", 0.6967, 0.9209, 0.6986], ["O", 0.0104, 0.4869, 0.9654], ["O", 0.5106, 0.6605, 0.6681], ["O", 0.509, 0.0309, 0.5963], ["La", 0.4369, 0.4137, 0.8631], ["O", 0.0974, 0.2246, 0.7873], ["O", 0.2029, 0.674, 0.6586], ["La", 0.4877, 0.7753, 0.7654], ["O", 0.0693, 0.8819, 0.9066], ["O", 0.8552, 0.4748, 0.6537], ["La", 0.9777, 0.6299, 0.9343], ["La", 0.478, 0.0245, 0.8136], ["La", 0.1115, 0.1041, 0.6985], ["O", 0.0831, 0.8467, 0.7443], ["O", 0.1429, 0.2916, 0.9654], ["O", 0.5912, 0.0356, 0.7687], ["La", 0.1452, 0.0725, 0.9415], ["La", 0.1516, 0.3475, 0.7443], ["O", 0.9252, 0.1462, 0.7283], ["Ba", 0.3127, 0.4103, 0.633], ["O", 0.2178, 0.9746, 0.6855], ["La", 0.8058, 0.4391, 0.8127], ["O", 0.3161, 0.2376, 0.9028], ["O", 0.2789, 0.5432, 0.7732], ["O", 0.1868, 0.2788, 0.849], ["Ba", 0.615, 0.2884, 0.6231], ["Ba", 0.1362, 0.0196, 0.7986], ["O", 0.4293, 0.2719, 0.6556], ["Ba", 0.4733, 0.4287, 0.7842], ["O", 0.3985, 0.574, 0.8314], ["Ba", 0.6996, 0.7251, 0.9282], ["La", 0.3922, 0.7306, 0.8646], ["O", 0.8372, 0.6648, 0.9658], ["O", 0.31, 0.6494, 0.5979], ["O", 0.3564, 0.1687, 0.9658], ["O", 0.8456, 0.6311, 0.5953], ["O", 0.0219, 0.5399, 0.8368], ["La", 0.8293, 0.1366, 0.7775], ["O", 0.6259, 0.1448, 0.9154], ["Ba", 0.4687, 0.8461, 0.6318], ["O", 0.4081, 0.1771, 0.7979], ["O", 0.8436, 0.6044, 0.7774], ["La", 0.8966, 0.101, 0.6217], ["O", 0.7578, 0.5185, 0.9102], ["Ba", 0.7403, 0.6996, 0.6344], ["La", 0.5611, 0.3244, 0.932], ["O", 0.7576, 0.8814, 0.7824], ["O", 0.9637, 0.397, 0.7803], ["O", 0.3402, 0.6879, 0.9643], ["La", 0.0726, 0.744, 0.8655], ["O", 0.078, 0.134, 0.6525], ["La", 0.7715, 0.1202, 0.9476], ["O", 0.6753, 0.8732, 0.9657], ["O", 0.1235, 0.3079, 0.5961], ["La", 0.3111, 0.6316, 0.6944], ["O", 0.6996, 0.3239, 0.9669], ["O", 0.0799, 0.561, 0.7191], ["O", 0.6311, 0.4891, 0.8324], ["O", 0.442, 0.8298, 0.7224], ["O", 0.1781, 0.839, 0.5965], ["O", 0.7409, 0.0738, 0.6572], ["O", 0.4765, 0.6007, 0.8915], ["La", 0.1504, 0.4254, 0.8162], ["O", 0.3396, 0.18, 0.5964], ["O", 0.0113, 0.7897, 0.6446], ["O", 0.6065, 0.9153, 0.8524], ["O", 0.682, 0.8549, 0.5991], ["Ba", 0.7231, 0.7726, 0.8308], ["O", 0.1584, 0.8482, 0.9651], ["La", 0.0401, 0.6134, 0.6217], ["Ba", 0.3635, 0.8978, 0.931], ["O", 0.307, 0.8376, 0.7828], ["O", 0.007, 0.9894, 0.597], ["Ba", 0.2608, 0.4865, 0.9308], ["Ba", 0.9218, 0.3317, 0.6856], ["La", 0.0389, 0.7417, 0.6895], ["O", 0.5075, 0.4971, 0.9621], ["O", 0.5243, 0.5022, 0.5982], ["Ba", 0.4982, 0.4265, 0.6983], ["O", 0.8858, 0.8374, 0.7003], ["O", 0.2966, 0.8825, 0.8494], ["O", 0.533, 0.0224, 0.968], ["O", 0.9149, 0.1033, 0.908], ["Ba", 0.3684, 0.025, 0.7391], ["La", 0.0903, 0.6465, 0.7641], ["La", 0.8278, 0.7682, 0.749], ["O", 0.2076, 0.3789, 0.6944], ["Ba", 0.7647, 0.1643, 0.8723], ["O", 0.1862, 0.6636, 0.8993], ["La", 0.0811, 0.0853, 0.8782], ["La", 0.1999, 0.0198, 0.6327], ["O", 0.9929, 0.903, 0.845], ["O", 0.7345, 0.1977, 0.8196], ["O", 0.9595, 0.985, 0.9687], ["O", 0.3026, 0.2448, 0.734], ["O", 0.8236, 0.225, 0.5936], ["O", 0.5769, 0.627, 0.7416]]}, "structure_after_r2scan": {"lattice_angstrom": [[9.228, 5.328, 0.0], [-9.228, 5.328, 0.0], [0.0, 0.0, 48.715]], "sites_fractional": [["Si", 0.0009, 0.4989, 0.5535], ["Si", 0.1671, 0.8374, 0.5639], ["Si", 0.0002, 0.9979, 0.5639], ["Si", 0.1595, 0.3269, 0.5636], ["Si", 0.3284, 0.6594, 0.5652], ["Si", 0.3286, 0.165, 0.5637], ["Si", 0.5029, 0.5029, 0.5654], ["Si", 0.6668, 0.8375, 0.5657], ["Si", 0.4953, 0.0014, 0.5641], ["Si", 0.6634, 0.3302, 0.5534], ["Si", 0.8329, 0.6644, 0.5634], ["Si", 0.8302, 0.1804, 0.5623], ["C", 0.1664, 0.6684, 0.55], ["C", 0.3313, 0.0008, 0.5498], ["C", 0.1643, 0.1647, 0.5497], ["C", 0.3317, 0.4959, 0.5513], ["C", 0.4964, 0.8317, 0.5519], ["C", 0.4983, 0.3346, 0.5502], ["C", 0.6678, 0.6696, 0.5512], ["C", 0.8331, 0.0069, 0.5518], ["C", 0.661, 0.1635, 0.5478], ["C", 0.8321, 0.4984, 0.5481], ["C", 0.9981, 0.8309, 0.5501], ["C", 0.0, 0.3338, 0.5477], ["Si", 0.1679, 0.6678, 0.5104], ["Si", 0.3321, 0.9998, 0.5115], ["Si", 0.1662, 0.1657, 0.5114], ["Si", 0.334, 0.4996, 0.5122], ["Si", 0.4992, 0.8323, 0.5124], ["Si", 0.4983, 0.3331, 0.5104], ["Si", 0.6667, 0.6685, 0.5121], ["Si", 0.8333, 0.0011, 0.5122], ["Si", 0.6649, 0.1643, 0.5096], ["Si", 0.8332, 0.5005, 0.5088], ["Si", 0.9997, 0.8339, 0.5115], ["Si", 0.0008, 0.3324, 0.5095], ["C", 0.1667, 0.5, 0.498], ["C", 0.3333, 0.8333, 0.498], ["C", 0.1667, 1.0, 0.498], ["C", 0.3333, 0.3333, 0.498], ["C", 0.5, 0.6667, 0.498], ["C", 0.5, 0.1667, 0.498], ["C", 0.6667, 0.5, 0.498], ["C", 0.8333, 0.8333, 0.498], ["C", 0.6667, 1.0, 0.498], ["C", 0.8333, 0.3333, 0.498], ["C", 0.0, 0.6667, 0.498], ["C", 0.0, 0.1667, 0.498], ["Si", 0.1667, 0.5, 0.4592], ["Si", 0.3333, 0.8333, 0.4592], ["Si", 0.1667, 1.0, 0.4592], ["Si", 0.3333, 0.3333, 0.4592], ["Si", 0.5, 0.6667, 0.4592], ["Si", 0.5, 0.1667, 0.4592], ["Si", 0.6667, 0.5, 0.4592], ["Si", 0.8333, 0.8333, 0.4592], ["Si", 0.6667, 1.0, 0.4592], ["Si", 0.8333, 0.3333, 0.4592], ["Si", 0.0, 0.6667, 0.4592], ["Si", 0.0, 0.1667, 0.4592], ["C", 0.1667, 0.6667, 0.4462], ["C", 0.3333, 0.0, 0.4462], ["C", 0.1667, 0.1667, 0.4462], ["C", 0.3333, 0.5, 0.4462], ["C", 0.5, 0.8333, 0.4462], ["C", 0.5, 0.3333, 0.4462], ["C", 0.6667, 0.6667, 0.4462], ["C", 0.8333, 0.0, 0.4462], ["C", 0.6667, 0.1667, 0.4462], ["C", 0.8333, 0.5, 0.4462], ["C", 0.0, 0.8333, 0.4462], ["C", 0.0, 0.3333, 0.4462], ["Si", 0.1667, 0.6667, 0.4075], ["Si", 0.3333, 0.0, 0.4075], ["Si", 0.1667, 0.1667, 0.4075], ["Si", 0.3333, 0.5, 0.4075], ["Si", 0.5, 0.8333, 0.4075], ["Si", 0.5, 0.3333, 0.4075], ["Si", 0.6667, 0.6667, 0.4075], ["Si", 0.8333, 0.0, 0.4075], ["Si", 0.6667, 0.1667, 0.4075], ["Si", 0.8333, 0.5, 0.4075], ["Si", 0.0, 0.8333, 0.4075], ["Si", 0.0, 0.3333, 0.4075], ["C", 1.0, 0.5, 0.3947], ["C", 0.1667, 0.8333, 0.3947], ["C", 0.0, 0.0, 0.3947], ["C", 0.1667, 0.3333, 0.3947], ["C", 0.3333, 0.6667, 0.3947], ["C", 0.3333, 0.1667, 0.3947], ["C", 0.5, 0.5, 0.3947], ["C", 0.6667, 0.8333, 0.3947], ["C", 0.5, 1.0, 0.3947], ["C", 0.6667, 0.3333, 0.3947], ["C", 0.8333, 0.6667, 0.3947], ["C", 0.8333, 0.1667, 0.3947], ["Si", 1.0, 0.5, 0.3558], ["Si", 0.1667, 0.8333, 0.3558], ["Si", 0.0, 0.0, 0.3558], ["Si", 0.1667, 0.3333, 0.3558], ["Si", 0.3333, 0.6667, 0.3558], ["Si", 0.3333, 0.1667, 0.3558], ["Si", 0.5, 0.5, 0.3558], ["Si", 0.6667, 0.8333, 0.3558], ["Si", 0.5, 1.0, 0.3558], ["Si", 0.6667, 0.3333, 0.3558], ["Si", 0.8333, 0.6667, 0.3558], ["Si", 0.8333, 0.1667, 0.3558], ["C", 0.1667, 0.6667, 0.3429], ["C", 0.3333, 0.0, 0.3429], ["C", 0.1667, 0.1667, 0.3429], ["C", 0.3333, 0.5, 0.3429], ["C", 0.5, 0.8333, 0.3429], ["C", 0.5, 0.3333, 0.3429], ["C", 0.6667, 0.6667, 0.3429], ["C", 0.8333, 0.0, 0.3429], ["C", 0.6667, 0.1667, 0.3429], ["C", 0.8333, 0.5, 0.3429], ["C", 0.0, 0.8333, 0.3429], ["C", 0.0, 0.3333, 0.3429], ["H", 0.1667, 0.6667, 0.3209], ["H", 0.3333, 0.0, 0.3209], ["H", 0.1667, 0.1667, 0.3209], ["H", 0.3333, 0.5, 0.3209], ["H", 0.5, 0.8333, 0.3209], ["H", 0.5, 0.3333, 0.3209], ["H", 0.6667, 0.6667, 0.3209], ["H", 0.8333, 0.0, 0.3209], ["H", 0.6667, 0.1667, 0.3209], ["H", 0.8333, 0.5, 0.3209], ["H", 0.0, 0.8333, 0.3209], ["H", 0.0, 0.3333, 0.3209], ["Si", 0.0024, 0.4988, 0.9992], ["Si", 0.1642, 0.8349, 0.9991], ["Si", 0.9927, 0.9948, 0.0015], ["Si", 0.1642, 0.3227, 0.9983], ["Si", 0.3332, 0.6701, 0.9978], ["Si", 0.3409, 0.1666, 0.9996], ["Si", 0.5011, 0.4999, 0.9963], ["Si", 0.663, 0.837, 0.9987], ["Si", 0.5005, 0.9977, 0.0007], ["Si", 0.6743, 0.3352, 0.9996], ["Si", 0.8324, 0.6673, 0.9994], ["Si", 0.8355, 0.1674, 0.0108], ["C", 0.1663, 0.6675, 0.0119], ["C", 0.3342, 0.9986, 0.0128], ["C", 0.1682, 0.1615, 0.0125], ["C", 0.3314, 0.4974, 0.0101], ["C", 0.4982, 0.8316, 0.0132], ["C", 0.5052, 0.3357, 0.0117], ["C", 0.6648, 0.6683, 0.0112], ["C", 0.83, 0.9982, 0.0148], ["C", 0.6674, 0.1668, 0.0141], ["C", 0.8366, 0.5012, 0.0126], ["C", 0.998, 0.8317, 0.0134], ["C", 0.0039, 0.3337, 0.0134], ["Si", 0.1665, 0.6674, 0.0508], ["Si", 0.3326, 0.9988, 0.0514], ["Si", 0.168, 0.1657, 0.0512], ["Si", 0.3336, 0.4995, 0.0501], ["Si", 0.4987, 0.8318, 0.0514], ["Si", 0.5012, 0.3348, 0.0508], ["Si", 0.6652, 0.6664, 0.0505], ["Si", 0.8322, 0.9981, 0.0532], ["Si", 0.6656, 0.1665, 0.053], ["Si", 0.834, 0.5011, 0.0512], ["Si", 0.0002, 0.8327, 0.0516], ["Si", 0.0022, 0.3349, 0.0526], ["C", 0.1667, 0.5, 0.0645], ["C", 0.3333, 0.8333, 0.0645], ["C", 0.1667, 1.0, 0.0645], ["C", 0.3333, 0.3333, 0.0645], ["C", 0.5, 0.6667, 0.0645], ["C", 0.5, 0.1667, 0.0645], ["C", 0.6667, 0.5, 0.0645], ["C", 0.8333, 0.8333, 0.0645], ["C", 0.6667, 1.0, 0.0645], ["C", 0.8333, 0.3333, 0.0645], ["C", 0.0, 0.6667, 0.0645], ["C", 0.0, 0.1667, 0.0645], ["Si", 0.1667, 0.5, 0.1034], ["Si", 0.3333, 0.8333, 0.1034], ["Si", 0.1667, 1.0, 0.1034], ["Si", 0.3333, 0.3333, 0.1034], ["Si", 0.5, 0.6667, 0.1034], ["Si", 0.5, 0.1667, 0.1034], ["Si", 0.6667, 0.5, 0.1034], ["Si", 0.8333, 0.8333, 0.1034], ["Si", 0.6667, 1.0, 0.1034], ["Si", 0.8333, 0.3333, 0.1034], ["Si", 0.0, 0.6667, 0.1034], ["Si", 0.0, 0.1667, 0.1034], ["C", 0.1667, 0.6667, 0.1163], ["C", 0.3333, 0.0, 0.1163], ["C", 0.1667, 0.1667, 0.1163], ["C", 0.3333, 0.5, 0.1163], ["C", 0.5, 0.8333, 0.1163], ["C", 0.5, 0.3333, 0.1163], ["C", 0.6667, 0.6667, 0.1163], ["C", 0.8333, 0.0, 0.1163], ["C", 0.6667, 0.1667, 0.1163], ["C", 0.8333, 0.5, 0.1163], ["C", 0.0, 0.8333, 0.1163], ["C", 0.0, 0.3333, 0.1163], ["Si", 0.1667, 0.6667, 0.1551], ["Si", 0.3333, 0.0, 0.1551], ["Si", 0.1667, 0.1667, 0.1551], ["Si", 0.3333, 0.5, 0.1551], ["Si", 0.5, 0.8333, 0.1551], ["Si", 0.5, 0.3333, 0.1551], ["Si", 0.6667, 0.6667, 0.1551], ["Si", 0.8333, 0.0, 0.1551], ["Si", 0.6667, 0.1667, 0.1551], ["Si", 0.8333, 0.5, 0.1551], ["Si", 0.0, 0.8333, 0.1551], ["Si", 0.0, 0.3333, 0.1551], ["C", 1.0, 0.5, 0.1679], ["C", 0.1667, 0.8333, 0.1679], ["C", 0.0, 0.0, 0.1679], ["C", 0.1667, 0.3333, 0.1679], ["C", 0.3333, 0.6667, 0.1679], ["C", 0.3333, 0.1667, 0.1679], ["C", 0.5, 0.5, 0.1679], ["C", 0.6667, 0.8333, 0.1679], ["C", 0.5, 1.0, 0.1679], ["C", 0.6667, 0.3333, 0.1679], ["C", 0.8333, 0.6667, 0.1679], ["C", 0.8333, 0.1667, 0.1679], ["Si", 1.0, 0.5, 0.2067], ["Si", 0.1667, 0.8333, 0.2067], ["Si", 0.0, 0.0, 0.2067], ["Si", 0.1667, 0.3333, 0.2067], ["Si", 0.3333, 0.6667, 0.2067], ["Si", 0.3333, 0.1667, 0.2067], ["Si", 0.5, 0.5, 0.2067], ["Si", 0.6667, 0.8333, 0.2067], ["Si", 0.5, 1.0, 0.2067], ["Si", 0.6667, 0.3333, 0.2067], ["Si", 0.8333, 0.6667, 0.2067], ["Si", 0.8333, 0.1667, 0.2067], ["C", 0.1667, 0.6667, 0.2197], ["C", 0.3333, 0.0, 0.2197], ["C", 0.1667, 0.1667, 0.2197], ["C", 0.3333, 0.5, 0.2197], ["C", 0.5, 0.8333, 0.2197], ["C", 0.5, 0.3333, 0.2197], ["C", 0.6667, 0.6667, 0.2197], ["C", 0.8333, 0.0, 0.2197], ["C", 0.6667, 0.1667, 0.2197], ["C", 0.8333, 0.5, 0.2197], ["C", 0.0, 0.8333, 0.2197], ["C", 0.0, 0.3333, 0.2197], ["H", 0.1667, 0.6667, 0.2417], ["H", 0.3333, 0.0, 0.2417], ["H", 0.1667, 0.1667, 0.2417], ["H", 0.3333, 0.5, 0.2417], ["H", 0.5, 0.8333, 0.2417], ["H", 0.5, 0.3333, 0.2417], ["H", 0.6667, 0.6667, 0.2417], ["H", 0.8333, 0.0, 0.2417], ["H", 0.6667, 0.1667, 0.2417], ["H", 0.8333, 0.5, 0.2417], ["H", 0.0, 0.8333, 0.2417], ["H", 0.0, 0.3333, 0.2417], ["Ba", 0.6546, 0.8919, 0.7], ["O", 0.0071, 0.4816, 0.9661], ["O", 0.4774, 0.6383, 0.6685], ["O", 0.5092, 0.029, 0.5965], ["La", 0.3916, 0.3875, 0.8634], ["O", 0.0444, 0.1931, 0.7879], ["O", 0.1855, 0.6738, 0.658], ["La", 0.4446, 0.7429, 0.7665], ["O", 0.0421, 0.8675, 0.9078], ["O", 0.8388, 0.4703, 0.6536], ["La", 0.9713, 0.6257, 0.9358], ["La", 0.4288, 0.9952, 0.8137], ["La", 0.0644, 0.0767, 0.6981], ["O", 0.0402, 0.8122, 0.7421], ["O", 0.1395, 0.2883, 0.9657], ["O", 0.5415, 0.0011, 0.7691], ["La", 0.1429, 0.0696, 0.9421], ["La", 0.1021, 0.3179, 0.7443], ["O", 0.8742, 0.1226, 0.7284], ["Ba", 0.2994, 0.4019, 0.6326], ["O", 0.1865, 0.9638, 0.6865], ["La", 0.7697, 0.4197, 0.8142], ["O", 0.2871, 0.2233, 0.9036], ["O", 0.2343, 0.5096, 0.7734], ["O", 0.1422, 0.2466, 0.8493], ["Ba", 0.5985, 0.2889, 0.621], ["Ba", 0.073, 0.9807, 0.7993], ["O", 0.4181, 0.2597, 0.6549], ["Ba", 0.4141, 0.3833, 0.7841], ["O", 0.3531, 0.5454, 0.8322], ["Ba", 0.7044, 0.735, 0.9276], ["La", 0.3588, 0.7085, 0.8649], ["O", 0.8323, 0.6658, 0.9662], ["O", 0.3025, 0.6413, 0.5978], ["O", 0.3542, 0.1674, 0.966], ["O", 0.8352, 0.6241, 0.5952], ["O", 0.9776, 0.5016, 0.8406], ["La", 0.7801, 0.1105, 0.7777], ["O", 0.6137, 0.1398, 0.9154], ["Ba", 0.4544, 0.8375, 0.6316], ["O", 0.3422, 0.1299, 0.7955], ["O", 0.8278, 0.6081, 0.7822], ["La", 0.8793, 0.0854, 0.6212], ["O", 0.7534, 0.5177, 0.9111], ["Ba", 0.7205, 0.6849, 0.6358], ["La", 0.5536, 0.3297, 0.9323], ["O", 0.7184, 0.8563, 0.7818], ["O", 0.9169, 0.3746, 0.7812], ["O", 0.3374, 0.6879, 0.9648], ["La", 0.0362, 0.7171, 0.8672], ["O", 0.0629, 0.1231, 0.6514], ["La", 0.7563, 0.1196, 0.9475], ["O", 0.671, 0.8713, 0.9661], ["O", 0.1169, 0.3043, 0.5955], ["La", 0.2718, 0.6061, 0.6937], ["O", 0.6941, 0.3228, 0.9666], ["O", 0.0375, 0.5319, 0.718], ["O", 0.5774, 0.4467, 0.8317], ["O", 0.392, 0.7921, 0.7241], ["O", 0.1742, 0.834, 0.5969], ["O", 0.7229, 0.0445, 0.6576], ["O", 0.4566, 0.5876, 0.8911], ["La", 0.1065, 0.3972, 0.8169], ["O", 0.333, 0.1755, 0.5965], ["O", 0.9922, 0.7816, 0.6442], ["O", 0.5699, 0.8909, 0.8507], ["O", 0.6749, 0.8476, 0.5992], ["Ba", 0.6775, 0.7348, 0.8302], ["O", 0.1564, 0.8457, 0.9655], ["La", 0.0247, 0.609, 0.6221], ["Ba", 0.3562, 0.8926, 0.9308], ["O", 0.2617, 0.7986, 0.7849], ["O", 0.0018, 0.986, 0.597], ["Ba", 0.2568, 0.486, 0.9322], ["Ba", 0.8842, 0.3065, 0.6846], ["La", 0.0089, 0.7246, 0.6897], ["O", 0.5048, 0.4951, 0.9626], ["O", 0.5155, 0.497, 0.5983], ["Ba", 0.4475, 0.3954, 0.6994], ["O", 0.8459, 0.812, 0.6997], ["O", 0.2586, 0.8601, 0.851], ["O", 0.5242, 0.0177, 0.9681], ["O", 0.8683, 0.0689, 0.9081], ["Ba", 0.3218, 0.9974, 0.7404], ["La", 0.0518, 0.6202, 0.7637], ["La", 0.7869, 0.7389, 0.7494], ["O", 0.1666, 0.3534, 0.6943], ["Ba", 0.7329, 0.14, 0.8706], ["O", 0.1669, 0.6539, 0.9012], ["La", 0.0375, 0.0536, 0.879], ["La", 0.1886, 0.0134, 0.6333], ["O", 0.9435, 0.866, 0.8475], ["O", 0.684, 0.1742, 0.8187], ["O", 0.9566, 0.9842, 0.9691], ["O", 0.2517, 0.2144, 0.7348], ["O", 0.8243, 0.2291, 0.5937], ["O", 0.5389, 0.5895, 0.7432]]}, "definitions": "The barrier for holes is the channel's valence edge less the insulator's, and that for electrons is the insulator's conduction edge less the channel's. By our own rule, the glass's valence edge passes over one filled level for every 20 anions, which in oxides usually puts it 0.2 to 0.7 eV under the highest, and with nitrogen can put it further. Its conduction edge passes over up to as many empty levels that are spread over fewer than ten atoms.", "notes_on_the_results": {"known_limit": "Against 12 measured cases on GaN and SiC, ten of this method's conduction edges were within about 0.8 eV, as often high as low. MgO's was about 3 eV too low, and that of an oxide of Al and Ti 1.5 eV too high. So a change in the barrier for electrons between insulators was no better than predicting none. "}, "run_times": ["r²SCAN and HSE06 on the channel's crystal (8 atoms): 8 s on 16 vCPUs (Intel Xeon).", "melt, quench and vibrations of the glass with PET-MAD, 6 runs (92 atoms): 1,150 to 1,596 s each on 4 vCPUs (AMD EPYC).", "r²SCAN relaxation of the glass in the DFT code, 6 runs (92 atoms): 134 to 683 s each on 16 vCPUs (AMD EPYC, Intel Xeon).", "levels of the glass in the DFT code, once with HSE06 and twice with dielectric-dependent PBE0, 6 runs (92 atoms): 277 to 799 s each on 16 vCPUs (AMD EPYC, Intel Xeon).", "melt and quench of the insulator on the channel with PET-MAD, 10 runs (265 atoms): 785 to 1,496 s each on 16 vCPUs (AMD EPYC, Intel Xeon).", "r²SCAN relaxation of the stack in the DFT code, 10 runs (361 atoms): 229 to 478 s each on 16 vCPUs (AMD EPYC, Intel Xeon)."]}